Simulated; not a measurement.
{"formula": "Li2TaNbO6", "space_group": "R3", "property": "point defect", "of": {"defect": "Mn on Li's site", "site": ["Li", "3a", 0, 0, 0]}, "method": {"name": "DD-RSH-CAM supercell at one k-point, with the atoms relaxed from where r²SCAN left them after a search in PBEsol, and corrected for its size", "program": "VASP 6.6.1, with our DFT code for the band gap and the permittivities, and pydefect 0.10.1 for the correction", "known_error": "Only four levels of V to Ni in semiconductors were checked, which were 0.5 eV from measured ones on average and up to 1.2; those tests had no relaxation in the hybrid."}, "notes": ["An element's sites are numbered in the order in which the structure lists them.", "The remaining notes are on the crystal's structure and ground state.", "In a wide-gap oxide of Ti, V, Nb, Ta, Mo or W, the gap in r²SCAN is typically 0 to 15% below the measured edge of absorption, by our tests."], "caution": "Some of these results are doubtful; see the notes after them.", "values": {"stable_charges": null, "transition_levels": null}, "structure": {"cell": {"a": 5.136, "c": 13.84}, "sites": [["Li", "3a", 0, 0, 0], ["Li", "3a", 0, 0, 0.4965], ["Ta", "3a", 0, 0, 0.7152], ["Nb", "3a", 0, 0, 0.2159], ["O", "9b", 0.0456, 0.3437, 0.7814], ["O", "9b", 0.0466, 0.7029, 0.2817]], "relaxed_in": "r²SCAN", "starting_structure": "an ordered model of a disordered alloy, made by putting other elements into a structure from the Materials Project or the Crystallography Open Database and relaxing it with the learned potential PET-OMat"}, "ground_state": {"method": "r²SCAN", "program": "our DFT code", "energy_above_hull_meV_per_atom": 2, "magnetic_order": "none"}, "notes_on_the_results": {"notes": ["Charges from +6 to −2 were calculated, in a supercell of 80 atoms whose images lie 10.3 Å apart. There, at one mean-value k-point, away from Γ, VASP relaxed 112 defect structures with PBEsol, and then, with r²SCAN, the best at each charge that the defect held. A relaxation stops, often at its first step in the second functional, once it is predicted to gain under 4 meV more in the first or 8 meV in the second, and that gain is counted. One that runs out of steps may have up to 50 meV left. The size correction (after Kumagai and Oba) uses a static permittivity of 29 to 41 by axis. Each of two sites of Li had its own search through the charges. The numbers here are for the site Li1, on which the defect costs least in PBEsol at a charge of +4.", "VASP then relaxed the perfect cell and ten of the defect's structures in DD-RSH-CAM, on the same lattice. The perfect cell's atoms moved by up to 0.04 Å, which gained 0.38 eV, and the defect's structures were given the same moves beforehand. The valence-band top is the perfect cell's highest level, moved by r²SCAN's step from its k-point to the true top. The gap of 6.31 eV is DD-RSH-CAM's by our DFT code on r²SCAN's structure, plus the 0.11 eV by which relaxing widened it at the cell's k-point. These values leave out spin–orbit coupling, which narrows the ground state's gap by 0.07 eV. DD-RSH-CAM's share of exact exchange falls from 100% at short range to 21% at long range, which is the inverse of the crystal's electronic permittivity, and is half way between at 0.3 Å. Where a band edge is made of d levels whose shell isn't full, DD-RSH-CAM's gap can be far too wide: by 1 to 3 eV in the monoxides from MnO to NiO (Liu et al., 2020, J. Phys.: Condens. Matter 32, 015502). In our tests it is 0.7 eV too wide in TiO₂, whose shell is empty, and in LiCoO₂, whose cobalt has no moment, it is 6.5 eV where HSE06 gives 4.2.", "With r²SCAN, VASP also ran the states that are stable or nearly so in a larger supercell, of 190 atoms whose images lie 13.7 Å apart, but not every run there finished and came to rest. So they all keep the first cell's energies.", "Its levels in DD-RSH-CAM aren't settled, since not every run finished soundly.", "Counting from the valence-band top, the study from r²SCAN's energies, in HSE06's gap of 5.1 eV, has (+6/+5) at 0.39 eV; (+5/+4) at 0.52 eV; (+4/+3) at 0.61 eV; (+3/+2) at 2.70 eV; (+2/+1) at 2.90 eV; (+1/0) not settled. That puts (+6/+5) 4.71 eV, (+5/+4) 4.58 eV, (+4/+3) 4.49 eV, (+3/+2) 2.40 eV and (+2/+1) 2.20 eV below HSE06's conduction-band bottom. Not all of that study's levels are settled.", "These further numbers aren't settled. By DD-RSH-CAM's own states, at +5, +4, +3, +2, +1, 0 and −2, (+5/+4) lies 1.30 eV above the valence-band top, (+4/+3) lies 1.38 eV above the valence-band top, (+3/+2) lies 2.03 eV above the valence-band top, (+2/+1) lies 2.72 eV above the valence-band top and (+1/0) lies 1.21 eV below the conduction-band bottom."]}, "run_times": {"this_property": ["Our DFT code, r²SCAN DFPT permittivity and Born charges with their ground state (10 atoms, 98 k-points, further k-points of its own for the field's response): 8 s on 16 vCPUs (AMD EPYC).", "Our DFT code, RPA@r²SCAN dielectric matrix at one q-point with its ground state (10 atoms, 4 k-points, 946 empty bands, 150 eV screening cutoff): 7 s on 16 vCPUs (AMD EPYC).", "Our DFT code, DD-RSH-CAM single point (10 atoms, 4×4×4 k-mesh): 23 s on 16 vCPUs (AMD EPYC).", "Our DFT code, DD-RSH-CAM's screened stand-in single point with band energies (10 atoms, 4×4×4 k-mesh, bands at 6 k-points): 65 s on 16 vCPUs (AMD EPYC).", "Our DFT code, r²SCAN single point (10 atoms, 98 k-points): 5 s on 4 vCPUs (AMD EPYC).", "Our DFT code, HSE06 single point with band energies (10 atoms, 4×4×4 k-mesh, bands at 6 k-points): 18 s on 16 vCPUs (AMD EPYC).", "Our DFT code, r²SCAN single point with band energies (10 atoms, 6×6×6 k-mesh, bands at 4 k-points): 12 s on 4 vCPUs (Intel Xeon Platinum 8488C).", "Our DFT code, r²SCAN DFPT Γ-point phonons, permittivity and Born charges with their ground state (10 atoms, 98 k-points, further k-points of its own for the field's response): 14 s on 16 vCPUs (AMD EPYC).", "pydefect, finite-size charge corrections, 119 runs: 2 to 4 s each on 4 vCPUs, summing to 5.4 min.", "Its runs, timed or not, include those on the perfect crystal, and the semilocal search for the defect's structures."]}}